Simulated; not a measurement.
{"formula": "Ca2IrAu3Ga4", "space_group": "P-4m2", "property": "optical response and colour of a metal", "method": {"name": "r²SCAN", "program": "dft", "known_error": "In our tests on 21 metals, its reflectance near 633 nm missed the measured one by 4 percentage points in the median, but by 19 to 28 in copper, TiN and AuAl₂, and in an earlier test by 38 in VN."}, "notes": ["The spectrum is that of independent particles, without local fields or spin–orbit coupling. The free electrons' damping isn't calculated, but taken as 0.1 eV. The transitions between bands are smeared by 0.1 eV, and their lifetimes, which would smooth peaks and dips, are left out.", "A reflectance is a flat surface's at normal incidence, and the colour is that of its mirror reflection in daylight. They and ε are means over polarisations. The film is free-standing and has that mean ε, and the sunlight is AM1.5G. The sphere is far smaller than the wavelength, and a value for a range is a mean over photon energy.", "r²SCAN puts the filled d bands of Au too high, so any transitions from them begin too low, in a true metal by some tenths of an eV.", "The lowest plasmon is taken as the first energy at which ε₁ rises through zero with an ε₂ under 2, or under 5 if that zero is sharp. The strongest peak of energy loss can lie far higher. Over 8 eV ε₁ often grazes zero, so the plasmon can be many eV wide, and another zero could have counted. Its energy hasn't been tested against measurement."], "values": {"unscreened_plasma_energy_of_free_electrons_eV": 4.67, "least_unscreened_plasma_energy_over_polarisations_eV": 3.16, "polarisation_of_plasmon_and_onset": "across c", "lowest_plasmon_eV": 12.35, "interband_onset_eV": null, "reflectance_percent": {"450 nm": 54, "550 nm": 66, "633 nm": 66, "650 nm": 66}, "permittivity_at_633_nm": {"ε1": -10, "ε2": 17}, "interband_ε2": {"0.5 eV": 54, "0.75 eV": 53, "1 eV": 48, "1.25 eV": 36, "1.5 eV": 26, "2 eV": 16, "3 eV": 7.4, "5 eV": 6.4}, "plasmonic_quality_−ε1/ε2_at_633_nm": 0.61, "colour_CIELAB": {"L*": 84, "a*": -2, "b*": 9, "C*": 9}, "sunlight_absorbed_by_an_opaque_piece_percent": 34, "daylight_through_a_10_nm_film_percent": 29, "width_of_hyperbolic_range_eV": 0.0, "absorption_of_a_small_sphere_in_water_um2_per_um3": {"400 to 700 nm": 24, "700 to 1350 nm": 4.2}, "mean_interband_ε2_from_800_to_2500_nm": 44}, "structure": {"cell": {"a": 4.153, "c": 11.213}, "sites": [["Ca", "2g", 0, 0.5, 0.2463], ["Ir", "1a", 0, 0, 0], ["Au", "1b", 0.5, 0.5, 0], ["Au", "2g", 0, 0.5, 0.6445], ["Ga", "1c", 0.5, 0.5, 0.5], ["Ga", "1d", 0, 0, 0.5], ["Ga", "2g", 0, 0.5, 0.8702]], "relaxed_in": "r²SCAN", "starting_structure": "a calculated one from the Alexandria database"}, "ground_state": {"method": "r²SCAN", "program": "dft", "energy_above_hull_meV_per_atom": 40, "magnetic_order": "none"}, "notes_on_the_results": {"notes": ["The free electrons' plasma energy is 4.67 eV (5.3 across c and 3.2 along c). The plasmon is given for light polarised across c, where the crystal conducts best. With the transitions between bands, the lowest plasmon lies at 12.35 eV, where that polarisation's ε₁ rises through zero and ε₂, with the free electrons' part, is 1.4.", "For light polarised across c, the ε₂ of the transitions between bands is already over 1 at 0.3 eV, the lowest energy that is looked at, so no onset is given. A clear window, in which it stays under 1 just above the plasmon, is looked for only where the plasmon lies under 5 eV.", "The absorption of a small sphere of it in water has no strong, clear peak between 0.5 and 5 eV, but rises to 71 μm² per μm³ by 5 eV. The sphere's plasmon needs ε₁ near −3.5 and a small ε₂.", "From 3.70 eV to 4.29 eV, ε₁ is negative for one polarisation and positive for another, and that is the widest of several such stretches. But to count as hyperbolic it has to be larger in size than ε₂ in both, and no such range is 0.05 eV wide. Within that stretch it comes nearest at 3.94 eV, where ε is −1.4 + 6.6i across c and 1.5 + 7.7i along c."]}, "run_times": {"this_property": ["r²SCAN single point with independent-particle optics (10 atoms, 324 k-points, 162-point k-mesh for the optics, 148 bands, k·p interpolation between the k-points): 3.0 min on 4 vCPUs (Intel Xeon)."]}}